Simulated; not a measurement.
{"formula": "ZnCr2Se4", "space_group": "Fd-3m", "property": "surface energy and band edges", "of": {"face": "(1 1 1)", "terminations": ["Cr, with Zn at 0.76 Å beneath it as cut", "Zn, with 3 Se at 0.82 Å beneath it as cut"]}, "method": {"name": "r²SCAN on a slab", "program": "dft"}, "notes": ["Those differ slightly, which adds to the error of any difference between the runs, and can by itself fail a check.", "The cut breaks 6.2 Cr–Se (2.54 Å) and 4.2 Zn–Se (2.45 Å) bonds per nm², for the two new faces together.", "The slab's two sides differ, so its energy and stress are their means, and any pair of numbers is in the order of the terminations.", "The slab is bare and stoichiometric. A learned potential (PET-OMat) chose its cut.", "The remaining notes are on the crystal's structure and ground state.", "r²SCAN can choose the wrong magnetic order, or give one to a crystal that really has none."], "caution": "Some of these results are doubtful; see the notes after them.", "structure": {"origin_choice": 2, "cell": {"a": 10.536}, "sites": [["Zn", "8a", 0.125, 0.125, 0.125], ["Cr", "16d", 0.5, 0.5, 0.5], ["Se", "32e", 0.2594, 0.2594, 0.2594]], "relaxed_in": "r²SCAN", "starting_structure": "a calculated one from the Materials Project", "slab": {"atoms": 42, "thickness_A": 18.2, "surface_cell": {"a": 7.45, "b": 7.45, "gamma": 120.0}}}, "values": {"mean_surface_energy_J_per_m2": null, "ionisation_energy_eV": null, "electron_affinity_eV": null}, "ground_state": {"method": "r²SCAN", "program": "dft", "energy_above_hull_meV_per_atom": 0, "magnetic_order": "ferromagnetic"}, "notes_on_the_results": {"notes": ["As cut, the slab has an electric field inside, from a polar cut or from charge that passes between its sides, and it wasn't relaxed. Another termination of this face needn't have one. Such a field tilts a slab's levels, and makes its energy depend on its thickness. So its figures are unreliable, and none is given as a value.", "The remaining notes are on the crystal's structure and ground state.", "The gap depends on the magnetic order: on the k-points of the final runs in r²SCAN, an order with opposed spins at +9.0 meV per Cr has a gap about 0.4 eV wider than the given order's.", "Without a U, the gap in r²SCAN of a compound with moments on an open d shell can be several times too narrow."], "on_the_method": {"known_error": "None applies, since it gives no value."}}, "run_times": {"this_property": ["The learned potential PET-OMat, first guess at the structure, which DFT may not use (14 atoms): 10 s on 4 vCPUs (AMD EPYC).", "The learned potential PET-OMat, screening and relaxations of candidate slabs, 4 runs: from 62 s (at most 96 atoms, 1 face) to 3.3 min (at most 96 atoms, 7 faces) on 16 vCPUs, summing to 7.3 min.", "r²SCAN single point, 24 runs (spin-polarised): from 34 s (28 atoms, 56 k-points) to 11 min (70 atoms, 48 k-points, cell with vacuum) on 16 vCPUs (AMD EPYC), summing to 84 min.", "r²SCAN single point, 3 runs (14 atoms, spin-polarised): from 58 s (96 k-points) to 90 s (120 k-points) on 4 vCPUs (AMD EPYC), summing to 3.5 min.", "r²SCAN single point (84 atoms, 32 k-points, spin-polarised, cell with vacuum): 9.4 min on 32 vCPUs (AMD EPYC).", "r²SCAN relaxation in a fixed cell, 8 runs (spin-polarised, cell with vacuum): from 1.8 min (56 atoms, 15 k-points, 2 steps) to 7.1 min (70 atoms, 20 k-points, 5 steps) on 16 vCPUs (AMD EPYC), summing to 30 min.", "r²SCAN single point with band energies (84 atoms, 8 k-points, bands at 14 k-points, spin-polarised, cell with vacuum): 10 min on 16 vCPUs (AMD EPYC).", "r²SCAN single point with band energies, 2 runs (14 atoms, bands at 1 k-point, spin-polarised): 14 s (3×3×3 k-mesh) and 20 s (4×4×4 k-mesh) on 4 vCPUs (AMD EPYC).", "HSE06 single point with band energies (14 atoms, 3×3×3 k-mesh, bands at 4 k-points, spin-polarised): 37 s on 16 vCPUs (AMD EPYC).", "PBEsol+U single point, 6 runs (14 atoms, 2×2×2 k-mesh, spin-polarised): 7 to 12 s each on 4 vCPUs (AMD EPYC), summing to 57 s.", "PBEsol+U search for the lowest filling of the orbitals (14 atoms, 2×2×2 k-mesh, spin-polarised, light settings): 6 s on 4 vCPUs (AMD EPYC).", "HSE06 single point with band energies (14 atoms, 3×3×3 k-mesh, bands at 4 k-points, spin-polarised): 2.4 min on 16 vCPUs (AMD EPYC).", "HSE06 single point, out of memory (56 atoms, 6 k-points, spin-polarised, cell with vacuum): 41 s on 32 vCPUs (AMD EPYC).", "HSE06 single point, unfinished (56 atoms, 6 k-points, spin-polarised, cell with vacuum): 5.0 h on 32 vCPUs (AMD EPYC).", "HSE06 single point (42 atoms, 6 k-points, spin-polarised, cell with vacuum): 76 min on 32 vCPUs (AMD EPYC).", "Together these used 242 vCPU-hours.", "These runs were for 6 cuts of its faces together."]}}